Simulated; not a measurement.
{"subject": "Segregation of Ta to the coincidence interface of Ru(0001) with TiN(001)", "series": ["Guests at the coincidence interface of Ru(0001) with TiN(001), in which the guest changes", "Ta at the interfaces of Ru (hcp), in which the other material or the faces that meet changes"], "method": "Plane-wave PAW r²SCAN, at a cutoff of 510 eV, with no spin–orbit coupling, zero-point energy or entropy. The periodic cell has 184 sites and one guest for every 1.01 nm² of the interface, 9.8 Å from its images. Its size is fixed, and its second interface, whose atoms are held, is 12.9 Å away across the Ru. The learned potential PET-MAD proposed forms at the interface from 47 starts. r²SCAN relaxed 8 of those forms, mostly the likeliest to be lowest. The perfect crystal, in a cell of 96 sites, was searched likewise. The starts had the guest both on sites and in holes, and an atom that it replaces goes to the perfect crystal. A guest beside a vacancy wasn't tried, and a large one may lie lower there. Nor was it tried on the sites of the TiN or inside that, where it may lie lower. Relaxations ran to 0.015 eV/Å, looser than the program's default, on 4 k-points with a Gaussian smearing of 0.25 eV. Each energy is a single point on 26 k-points, at a smearing of 0.15 eV, with a search for lower electronic states, extrapolated to no smearing. In those the program solves a few k-points and interpolates to the rest, which isn't its default, and the search's trials take a coarser mesh. The other cells' meshes are about as dense. The other methods are such single points on r²SCAN's lowest structures, scaled to their own volume of Ru: PBEsol (480 eV, lengths × 0.9954) and RPBE (480 eV, lengths × 1.0116). Neighbours are an element's atoms up to 1.25 times as far as its nearest. A segregation energy is a form's energy less that of the guest's lowest form in the perfect crystal, so a negative one means that the interface binds it. Whether the guest would dissolve or precipitate isn't tested.", "known_errors": "In our tests on 6 cases at interfaces, twice the area moved the lowest segregation energy by 0.04 eV on average (8% of the mean size, and at most 0.11 eV), and the change in the work of separation by 0.07 eV on average (8% of the mean size, and at most 0.18 eV). Harder searches on other potentials found a form over 0.05 eV lower, in the bulk or at the interface, in none of 20 random cases, and on the faces in 4 of 20. None of those tests had a compound wire or SiO2. ", "lab_check": "Too few measurements could be compared to pass or fail our segregation energies at interfaces. Against the only one, a loosely measured enthalpy at Al's interface with Al₂O₃, r²SCAN bound the guest too weakly, by 57% of the measured size.", "clean_interface": {"method": "r²SCAN", "surface_cells_of_wire_and_partner": [16, 11], "angle_between_their_shortest_lattice_vectors_deg": 4.3, "wire_strain_percent": 0, "partner_principal_strains_percent": [3.1, -0.2], "wire_thickness_A": 12.9, "partner_thickness_A": 8.6, "wire_atoms_in_a_full_layer": 16, "wire_atoms_added_at_the_interface": 0, "wires_outer_layers": [{"atoms": 16, "spacing_from_the_partners_first_layer_A": 2.24}], "pairs_across_the_interface": {"Ru-N": {"shortest_A": 2.16, "within_2.6_A": {"pairs_per_nm2": 9.9, "mean_A": 2.26}}, "Ru-Ti": {"shortest_A": 2.44, "within_3.67_A": {"pairs_per_nm2": 48.4, "mean_A": 3.01}}}, "work_of_separation_J_m2": 2.11, "work_of_parting_one_layer_within_the_wire_J_m2": 4.99, "found_by": "learned potentials' searches over translations and the number of the wire's atoms, with the lowest forms relaxed in r²SCAN. The orientation and termination were chosen, and the interface was kept sharp."}, "in_the_perfect_crystal": [{"form": "in place of Ru", "r²SCAN": {"site_without_the_guest": {"neighbours": "12 Ru at a mean 2.67 Å", "Voronoi_volume_A3": 13.5}, "guest_to_neighbours_A": {"Ru": [2.68, 2.68, 2.68, 2.68, 2.68, 2.68, 2.74, 2.74, 2.74, 2.74, 2.74, 2.74]}, "guest_Voronoi_volume_A3": 14.0, "largest_move_of_the_host_A": 0.03, "guest_Bader_charge_e": 1.4}}], "at_the_interface": [{"form": "in place of Ru, 1.0 Å from the plane", "such_places_per_nm2": 0.99, "r²SCAN": {"site_without_the_guest": {"neighbours": "1 N at a mean 2.16 Å, 9 Ru at a mean 2.76 Å and 3 Ti at a mean 2.89 Å", "Voronoi_volume_A3": 13.8}, "guest_to_neighbours_A": {"N": [2.15], "Ru": [2.68, 2.71, 2.73, 2.73, 2.75, 2.8, 2.8, 2.84, 2.87], "Ti": [2.92, 2.98, 3.13, 3.37]}, "guest_Voronoi_volume_A3": 14.2, "largest_move_of_the_host_A": 0.13, "guest_Bader_charge_e": 1.43, "segregation_energy_eV": -0.63}}, {"form": "in place of Ru, 1.0 Å from the plane", "such_places_per_nm2": 0.99, "r²SCAN": {"site_without_the_guest": {"neighbours": "1 N at a mean 2.18 Å, 9 Ru at a mean 2.75 Å and 3 Ti at a mean 2.90 Å", "Voronoi_volume_A3": 13.8}, "guest_to_neighbours_A": {"N": [2.2], "Ru": [2.62, 2.68, 2.7, 2.71, 2.77, 2.8, 2.8, 2.84, 2.95], "Ti": [2.88, 3.02, 3.15, 3.45]}, "guest_Voronoi_volume_A3": 14.2, "largest_move_of_the_host_A": 0.13, "guest_Bader_charge_e": 1.41, "segregation_energy_eV": -0.58}}, {"form": "in place of Ru, 1.0 Å from the plane", "such_places_per_nm2": 0.99, "r²SCAN": {"site_without_the_guest": {"neighbours": "1 N at a mean 2.17 Å, 9 Ru at a mean 2.73 Å and 3 Ti at a mean 2.90 Å", "Voronoi_volume_A3": 13.6}, "guest_to_neighbours_A": {"N": [2.13], "Ru": [2.66, 2.71, 2.71, 2.74, 2.76, 2.77, 2.79, 2.8, 2.82], "Ti": [2.91, 2.96, 3.14, 3.32]}, "guest_Voronoi_volume_A3": 14.0, "largest_move_of_the_host_A": 0.13, "guest_Bader_charge_e": 1.44, "segregation_energy_eV": -0.55}}, {"form": "in place of Ru, 3.2 Å from the plane (the roomiest site)", "such_places_per_nm2": 0.99, "r²SCAN": {"site_without_the_guest": {"neighbours": "12 Ru at a mean 2.69 Å", "Voronoi_volume_A3": 13.9}, "guest_to_neighbours_A": {"Ru": [2.64, 2.71, 2.73, 2.73, 2.73, 2.73, 2.74, 2.74, 2.75, 2.75, 2.76, 2.78]}, "guest_Voronoi_volume_A3": 14.4, "largest_move_of_the_host_A": 0.08, "guest_Bader_charge_e": 1.43, "segregation_energy_eV": -0.51}}, {"form": "in place of Ru, 1.0 Å from the plane", "such_places_per_nm2": 0.99, "r²SCAN": {"site_without_the_guest": {"neighbours": "1 N at a mean 2.20 Å, 9 Ru at a mean 2.73 Å and 3 Ti at a mean 2.91 Å", "Voronoi_volume_A3": 13.6}, "guest_to_neighbours_A": {"N": [2.19], "Ru": [2.6, 2.7, 2.71, 2.72, 2.74, 2.79, 2.79, 2.81, 2.89], "Ti": [2.86, 3.04, 3.15, 3.41]}, "guest_Voronoi_volume_A3": 14.1, "largest_move_of_the_host_A": 0.13, "guest_Bader_charge_e": 1.41, "segregation_energy_eV": -0.5}}, {"form": "in place of Ru, 1.0 Å from the plane", "such_places_per_nm2": 0.99, "r²SCAN": {"site_without_the_guest": {"neighbours": "1 N at a mean 2.21 Å, 9 Ru at a mean 2.71 Å and 2 Ti at a mean 2.75 Å", "Voronoi_volume_A3": 13.4}, "guest_to_neighbours_A": {"N": [2.14], "Ru": [2.63, 2.64, 2.73, 2.75, 2.75, 2.77, 2.78, 2.84, 2.87], "Ti": [2.85, 2.96, 3.24, 3.34]}, "guest_Voronoi_volume_A3": 13.9, "largest_move_of_the_host_A": 0.16, "guest_Bader_charge_e": 1.43, "segregation_energy_eV": -0.47}}, {"form": "in place of Ru, 3.4 Å from the plane (the tightest site)", "such_places_per_nm2": 0.99, "r²SCAN": {"site_without_the_guest": {"neighbours": "12 Ru at a mean 2.65 Å", "Voronoi_volume_A3": 13.1}, "guest_to_neighbours_A": {"Ru": [2.54, 2.54, 2.61, 2.65, 2.68, 2.69, 2.71, 2.72, 2.73, 2.74, 2.79, 2.81]}, "guest_Voronoi_volume_A3": 13.6, "largest_move_of_the_host_A": 0.07, "guest_Bader_charge_e": 1.41, "segregation_energy_eV": -0.09}}], "lowest_form": {"segregation_energy_eV": {"r²SCAN": -0.63, "PBEsol": -0.74, "RPBE": -0.64}, "agreement": "The methods agree on the sign. In r²SCAN, PBEsol and RPBE the interface binds the guest. They span 0.11 eV, or 15% of the largest."}, "cohesion": {"method": "The cell is parted between its two materials by 13 Å of vacuum, with a dipole correction, and relaxed. The change in the work of separation is the guest's energy on the faces less that in its lowest form at the interface (Rice and Wang's measure), so a positive one strengthens it and a negative one embrittles it. This is ideal brittle parting, with no plasticity, and it matters only as far as the guest gathers there. r²SCAN relaxed 3 of the potential's forms on the faces. The two materials stay joined at the cell's second interface.", "lab_check": "This sort missed its lab check, of the sign of a guest's effect on adhesion. With the guest in the lowest form that counted on either face, r²SCAN (in some cases r²SCAN+rVV10) had the right sign in 12 of 13 cases where it lowers a measured adhesion, and in 6 of 11 where it raises one (3 of 11 before we found values on oxides' faces unsound, and stopped counting them). With the guest kept on the wire's face those were 9 of 13 and 9 of 11. Most of the measurements are loose, and a bare face can be far more reactive than a real one.", "with_the_guest_on_the_face_of_the_wire": {"form": "in place of Ru, 2.0 Å beneath the outermost plane of the face of Ru", "r²SCAN": {"site_without_the_guest": {"neighbours": "12 Ru at a mean 2.66 Å", "Voronoi_volume_A3": 13.3}, "guest_to_neighbours_A": {"Ru": [2.59, 2.59, 2.59, 2.72, 2.72, 2.72, 2.73, 2.73, 2.73, 2.74, 2.74, 2.74]}, "guest_Voronoi_volume_A3": 13.8, "largest_move_of_the_host_A": 0.06, "guest_Bader_charge_e": 1.46, "change_in_work_function_eV": -0.06, "segregation_energy_eV": -0.53}, "change_in_work_of_separation_eV_per_guest": {"r²SCAN": 0.09, "PBEsol": 0.26, "RPBE": 0.17}, "at_this_coverage": {"r²SCAN": {"J_m2": 0.01, "percent_of_the_clean_work": 0.7}}, "agreement": "The methods agree on the sign. In r²SCAN, PBEsol and RPBE it raises the work of separation of the interface. They span 0.17 eV, or 65% of the largest."}, "with_the_guest_on_the_face_of_the_other_material": {"form": "added, 1.5 Å beyond the outermost plane of the face of TiN", "r²SCAN": {"guest_to_neighbours_A": {"N": [1.95, 1.96], "Ti": [2.5, 2.51]}, "largest_move_of_the_host_A": 0.32, "guest_Bader_charge_e": 0.79, "change_in_work_function_eV": -0.13, "segregation_energy_eV": 4.59}, "change_in_work_of_separation_eV_per_guest": {"r²SCAN": 5.21, "PBEsol": 5.17, "RPBE": 4.86}, "at_this_coverage": {"r²SCAN": {"J_m2": 0.82, "percent_of_the_clean_work": 39.0}}, "agreement": "The methods agree on the sign. In r²SCAN, PBEsol and RPBE it raises the work of this parting, which isn't the easiest. They span 0.35 eV, or 7% of the largest."}}, "structure": {"about": "The lowest form at the interface, relaxed in r²SCAN, in Å, from the guest outwards. The interface is normal to z.", "cell": [[-2.704, 9.368, 0.0], [-10.817, 0.0, 0.0], [-0.429, -0.502, 21.452]], "atoms": "Ta 0.00 0.00 0.00; N -0.27 -0.27 2.12; Ru -1.39 -2.27 -0.28; Ru 1.42 -0.69 -2.21; Ru -1.28 -0.67 -2.31; Ru -2.71 0.12 -0.36; Ru 1.40 -2.37 0.05; Ru 0.05 1.69 -2.23; Ru -1.43 2.41 0.02; Ru 2.83 0.21 -0.13; Ru 1.48 2.46 -0.14; Ti 0.08 1.87 2.24; Ti 1.82 -0.79 2.23; Ti -2.37 0.04 2.05; N 2.13 1.33 2.16; Ti -0.63 -2.55 2.11; N -2.00 2.23 2.12; Ru 0.06 -3.00 -2.21; N 1.42 -2.85 2.17; Ru -2.61 1.68 -2.34; Ru 2.76 1.70 -2.20; N -2.80 -2.07 2.10; Ti -0.32 -0.36 4.22; Ru 0.07 0.13 -4.35; N 0.41 3.95 2.17; Ru -3.95 -2.19 -0.21; Ru -0.13 -4.58 -0.07; N 3.86 -1.30 2.16; Ru 2.74 -3.03 -2.13; Ru 4.11 -2.10 -0.04; N 0.05 1.77 4.27; Ru 0.10 4.66 0.00; Ru -2.67 -3.02 -2.38; Ru -4.00 2.43 -0.38; N 1.77 -0.80 4.28; Ru 4.11 -0.63 -2.20; Ru -4.03 -0.68 -2.35; Ti 2.51 3.40 2.19; Ru -1.32 4.02 -2.18; Ru 1.40 4.03 -2.17; Ti 4.18 0.87 2.17; N -2.42 0.06 4.18; Ru 4.15 2.54 0.05; N -0.70 -2.49 4.20; Ti 2.13 1.32 4.27; N -4.56 0.44 2.10; Ti -1.63 4.30 2.15; Ru 1.40 -2.23 -4.35; Ru -1.28 -2.23 -4.43; N -1.01 -4.59 2.09; Ru 2.74 0.13 -4.37; Ti -2.07 2.17 4.21; Ru -2.65 0.12 -4.44; Ru -1.29 2.49 -4.38; Ru 1.40 2.47 -4.37; Ru -2.65 -4.56 -0.34; Ru -5.29 0.18 0.01; Ti 3.49 -3.37 2.17; Ti 1.39 -2.91 4.26; Ti -4.18 2.71 2.04; Ti -2.79 -2.06 4.21; Ti -4.92 -1.64 2.13; Ti -3.21 -4.13 2.08; Ti 0.41 3.92 4.29; Ti 3.86 -1.26 4.28; N 2.51 3.45 4.26; N 4.22 0.89 4.26; Ru -5.39 1.67 -2.30; Ru -3.99 4.01 -2.36; Ru 4.06 4.03 -2.26; Ti -4.50 0.50 4.19; N -1.68 4.32 4.24; Ru 0.07 -4.55 -4.39; Ti -1.07 -4.64 4.22; Ru -4.01 -2.22 -4.40; Ru 4.08 -2.22 -4.34; N -0.34 -0.39 6.34; N -4.14 2.61 4.18; N 3.49 -3.36 4.26; Ru -4.00 2.46 -4.43; Ru 4.09 2.47 -4.36; Ru 5.43 -2.97 -2.19; Ti 0.03 1.74 6.34; Ti 1.76 -0.78 6.37; N -4.87 -1.66 4.23; Ru 1.38 -0.67 -6.51; Ru -1.29 -0.66 -6.54; N -3.15 -4.21 4.20; Ru 0.03 1.68 -6.53; Ti -2.42 0.04 6.29; Ti -0.70 -2.53 6.31; Ru 2.75 -4.56 -4.34; N 2.14 1.32 6.40; Ru -2.65 -4.58 -4.43; Ru 5.45 0.13 -4.38; N -2.06 2.17 6.32; Ru 5.47 -4.45 0.04; N 5.57 -3.85 2.16; N 1.39 -2.94 6.35; Ru 0.05 -3.00 -6.55; N -2.79 -2.08 6.32; Ru 2.75 1.70 -6.47; N -6.25 2.98 2.14; Ru -2.64 1.69 -6.54; N 0.41 3.88 6.38; N 3.85 -1.23 6.40; Ti 2.50 3.43 6.36; Ru 2.73 -3.01 -6.49; Ru -2.64 -3.01 -6.56; Ru 4.11 -0.64 -6.46; Ti 4.21 0.88 6.38; Ru -4.00 -0.66 -6.54; Ru 1.39 4.04 -6.47; N -4.51 0.48 6.31; Ru -1.31 4.04 -6.55; Ti -1.69 4.28 6.34; N -1.07 -4.64 6.32; Ti -4.14 2.63 6.31; Ti 5.58 -3.82 4.26; Ti 3.49 -3.35 6.37; Ti -6.22 3.02 4.23; Ti -4.88 -1.64 6.34; Ti -3.16 -4.17 6.32; Ru 5.44 -4.55 -4.34; Ti -0.38 -0.43 8.43; Ru -5.35 1.69 -6.52; N 0.00 1.68 8.44; Ru -3.99 4.03 -6.56; Ru 0.06 0.14 -8.68; N 1.70 -0.85 8.47; Ru 4.12 4.04 -6.51; N -2.43 0.04 8.38; N -0.70 -2.58 8.42; Ti 2.05 1.37 8.52; Ti -2.06 2.12 8.42; Ru 2.72 0.13 -8.52; Ru 5.46 -2.98 -6.47; Ti 1.34 -2.91 8.43; Ru 1.38 2.48 -8.57; Ti -2.79 -2.04 8.39; Ru -2.66 0.12 -8.68; Ru 1.42 -2.21 -8.70; Ru -1.30 -2.21 -8.73; Ru -1.30 2.50 -8.71; N 5.57 -3.78 6.37; Ti 0.34 3.94 8.47; N -6.23 3.03 6.34; Ti 3.91 -1.29 8.53; N 2.52 3.45 8.49; N 4.27 0.92 8.46; Ti -4.47 0.51 8.40; N -1.70 4.22 8.41; Ti -1.07 -4.65 8.40; Ru 4.10 -2.20 -8.52; N -4.15 2.66 8.42; N 3.43 -3.39 8.49; Ru -3.97 -2.22 -8.65; Ru 4.14 2.49 -8.57; N -4.85 -1.61 8.43; Ru -4.00 2.45 -8.71; N -3.15 -4.14 8.41; Ru 0.04 4.82 -8.66; Ru 2.76 4.83 -8.53; Ru 5.49 0.15 -8.60; Ru -2.65 4.84 -8.76; Ru -0.33 1.28 10.54; Ru 1.10 -1.09 10.58; Ti -6.19 3.00 8.43; Ti 5.63 -3.86 8.48; Ru -1.79 -1.13 10.70; Ru 2.77 1.69 -10.51; Ru -0.40 -3.34 10.57; Ru -3.12 1.13 10.70; Ru -1.72 3.68 10.52; Ru -5.34 4.79 -8.72; Ru 4.09 -0.63 -10.50; Ru 1.46 4.04 -10.60; Ru 2.48 -3.46 10.67; Ru -4.47 -1.21 10.52; Ru -3.09 -3.59 10.53; Ru -4.45 3.40 10.56; Ru 4.03 4.01 -10.72; Ru -5.88 1.14 10.56; Ru 5.44 -2.99 -10.56"}, "run_times": ["relaxations with the learned potential PET-MAD, which propose the guest's sites, 3 runs (96 to 184 atoms): 114 to 266 s each on 16 vCPUs (AMD EPYC, Intel Xeon).", "r²SCAN relaxation, 4 runs (96 to 97 atoms): 80 to 869 s each on 8 vCPUs (AMD EPYC, Intel Xeon).", "r²SCAN single point, with a search for lower electronic states, in the DFT code, 2 runs (96 atoms): 664 to 991 s each on 8 vCPUs (AMD EPYC).", "PBEsol stresses of the perfect crystal, for its lattice, in the DFT code (2 atoms): 13 s on 16 vCPUs (AMD EPYC).", "PBEsol single point, with a search for lower electronic states, in the DFT code, 2 runs (96 atoms): 512 to 578 s each on 8 vCPUs (AMD EPYC).", "RPBE stresses of the perfect crystal, for its lattice, in the DFT code (2 atoms): 13 s on 16 vCPUs (AMD EPYC).", "RPBE single point, with a search for lower electronic states, in the DFT code, 2 runs (96 atoms): 588 to 946 s each on 8 vCPUs (AMD EPYC, Intel Xeon).", "r²SCAN relaxation, 10 runs (184 atoms): 370 to 938 s each on 16 vCPUs (AMD EPYC, Intel Xeon).", "r²SCAN single point, with a search for lower electronic states, in the DFT code, 3 runs (184 atoms): 2,084 to 2,890 s each on 16 vCPUs (AMD EPYC, Intel Xeon).", "r²SCAN single point, with a search for lower electronic states, in the DFT code, 8 runs (184 to 185 atoms): 47 to 142 s each on one H100.", "PBEsol single point, with a search for lower electronic states, in the DFT code, 4 runs (184 to 185 atoms): 29 to 44 s each on one H100.", "PBEsol single point, with a search for lower electronic states, in the DFT code, 2 runs (184 atoms): 29 to 40 s each on one H200.", "RPBE single point, with a search for lower electronic states, in the DFT code, 4 runs (184 to 185 atoms): 39 to 49 s each on one H100.", "RPBE single point, with a search for lower electronic states, in the DFT code, 2 runs (184 atoms): 37 to 39 s each on one H200.", "r²SCAN relaxation (184 atoms): 20 s on one H200.", "r²SCAN relaxation, 4 runs (184 to 185 atoms): 17 to 24 s each on one H100.", "r²SCAN single point, with a search for lower electronic states, in the DFT code (184 atoms): 73 s on one H200."]}